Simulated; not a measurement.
{"formula": "Ag3PdF8", "space_group": "R-3m", "property": "surface energy and work function", "of": {"face": "(0 0 0 1)", "termination": "3 F, with F at 0.92 Å beneath it as cut"}, "method": {"name": "r²SCAN on a slab", "program": "dft", "known_error": "In our r²SCAN tests on four faces of Fe and Ni, work functions were 0.25 to 1.0 eV too low, and Fe's mean surface energy matched measurement; other magnets' are untested."}, "notes": ["The slab was started in the crystal's magnetic order, and no other was tried at the face.", "The surface stress is rough: in our test on one face of a metal, it went from 0.8 to 1.9 N/m with the mesh and the thickness.", "The cut breaks 12.3 Ag–F (2.37 Å) bonds per nm², for the two new faces together.", "The slab is bare and stoichiometric. A learned potential (PET-OMat) chose its cut and starting positions, from which r²SCAN relaxed it. A reconstruction may have been missed, and no other thickness was tried.", "The remaining notes are on the crystal's structure and ground state.", "Without a U, r²SCAN can turn an insulating oxide or halide with moments into a metal.", "r²SCAN can give a metal moments that are too large, or that the real one lacks, and can choose the wrong order."], "caution": "Some of these results are doubtful; see the notes after them.", "values": {"surface_energy_J_per_m2": 0.25, "work_function_eV": 6.92, "tensile_surface_stress_averaged_over_directions_N_per_m": 0.8, "outer_atoms_move_out_from_slab_middle_A": {"F": -0.08}}, "structure": {"cell": {"a": 7.495, "c": 10.135}, "sites": [["Ag", "9d", 0.5, 0, 0.5], ["Pd", "3b", 0, 0, 0.5], ["F", "6c", 0, 0, 0.1514], ["F", "18h", 0.1248, 0.8752, 0.6056]], "relaxed_in": "r²SCAN", "starting_structure": "a guess, made by putting other elements into another crystal's structure, and relaxing or resizing it with learned potentials", "slab": {"atoms": 48, "thickness_A": 13.5, "surface_cell": {"a": 7.5, "b": 7.5, "gamma": 120.0}}}, "ground_state": {"method": "r²SCAN", "program": "dft", "energy_above_hull_meV_per_atom": 0, "magnetic_order": "ferromagnetic", "kind_of_order_is_decided_in_this_method": false}, "notes_on_the_results": {"notes": ["The atoms of so soft a crystal can stay where the learned potential left them, with forces under the limit, so the outer atoms' moves are unsure.", "The remaining notes are on the crystal's structure and ground state.", "The magnetic order is undecided, since the lowest states are too close to rank with confidence.", "The ground state's Fermi level lies about 0.3 eV below a gap of about 0.6 eV, with 1 hole between them for every 12 atoms."]}, "run_times": {"this_property": ["The learned potential PET-OMat, first guess at the structure, which DFT may not use (12 atoms): 7 s on 4 vCPUs (Intel Xeon).", "The learned potential PET-OMat, screening and relaxations of candidate slabs, 3 runs (at most 96 atoms): from 1.8 min (1 face) to 6.7 min (13 faces) on 16 vCPUs, summing to 11 min.", "r²SCAN relaxation in a fixed cell, 4 runs (spin-polarised, cell with vacuum): from 38 s (48 atoms, 25 k-points, 5 steps) to 2.9 min (72 atoms, 20 k-points, 6 steps) on 16 vCPUs (AMD EPYC), summing to 5.6 min.", "r²SCAN single point, 8 runs (spin-polarised): from 35 s (48 atoms, 64 k-points, cell with vacuum) to 2.5 min (72 atoms, 40 k-points, cell with vacuum) on 16 vCPUs, summing to 12 min.", "Together these used 7.8 vCPU-hours.", "These runs were for 4 cuts of its faces together."]}}